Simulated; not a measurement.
{"formula": "CsLuNiSe3", "space_group": "P2_1/m", "property": "orbital make-up of the electronic states", "method": {"name": "r²SCAN+rVV10, with Löwdin's projections of the states", "program": "our DFT code", "known_error": "In our tests on 61 crystals, our DFT code and VASP agreed within 0.05 eV on a centre and 1 point on a share nine times in ten, but another choice of orbitals often changes a share by 10 to 60% of itself, and typically moves a centre by 0.1 eV, or by 0.3 for an early metal's d and 0.7 for a metal's p."}, "notes": ["Our DFT code projects the states on free atoms' orbitals, made orthogonal by Löwdin's method, and our own script averages over energy, so counts and shares are approximate.", "A shell's centre is the mean energy of the middle 80% of its filled states, over all its element's atoms, and its marks are the means around their 10% and 90% points. Its count includes its share of the bonds, so a formally empty shell has one too.", "Energies are from the valence-band top, and states are counted down to −12 eV, or −17 for Cs 5p, Lu 5d and Se 4p. A shell may have gaps between its marks, so its centre is a mean and needn't be a level. Weight in a distant band can pull a mark far out, and the centre too.", "The shares of the highest filled and the lowest empty state are means over any states that are degenerate with them. Those within 0.3 eV can differ, since a flatter band nearby can outweigh that state.", "The rest of the states lies in shells that aren't named, such as most elements' outer s, or in no orbital, as between the atoms. Most metals' empty p shells aren't projected on, so their neighbours' counts and shares take in part of that weight.", "The empty d shell of Cs isn't projected on, so the other atoms' shares take in part of that weight.", "The d shell of Lu is wide enough to take in part of the neighbours' states, so its weight in the filled states can be too high.", "r²SCAN puts Lu's filled 4f levels too high, so their centre is too shallow.", "These states are calculated without spin–orbit coupling, which would split Cs 5p, Lu 4f and Se 4p.", "The remaining notes are on the crystal's structure and ground state.", "r²SCAN's large moments can open a gap in a chalcogenide or pnictide of Fe, Co or Ni that is really a metal, as FeSe is, though a real gap may also be over twice as wide.", "r²SCAN+rVV10 can choose the wrong magnetic order, or give one to a crystal that really has none."], "caution": "The crystal's structure or ground state is in some doubt; see the notes after the results.", "values": {"filled_shells": {"Cs 5p": {"electrons_per_atom": 6.0, "centre_eV": -8.53, "lower_mark_eV": -8.9, "upper_mark_eV": -8.2}, "Lu 5d": {"electrons_per_atom": 1.9, "centre_eV": null, "lower_mark_eV": null, "upper_mark_eV": -1.3}, "Lu 4f": {"electrons_per_atom": 14.0, "centre_eV": -4.41, "lower_mark_eV": -4.5, "upper_mark_eV": -4.4}, "Ni 3d": {"electrons_per_atom": 8.6, "centre_eV": -2.4, "lower_mark_eV": -4.2, "upper_mark_eV": -0.7}, "Se 4p": {"electrons_per_atom": 4.8, "centre_eV": -2.52, "lower_mark_eV": -4.6, "upper_mark_eV": -0.8}}, "shares_within_0.3_eV_of_the_valence_band_top_percent": {"Se 4p": 50, "Ni 3d": 42, "Lu 5d": 4, "the rest": 4}, "shares_within_0.3_eV_of_the_conduction_band_bottom_percent": {"Ni 3d": 52, "Se 4p": 39, "Lu 5d": 3, "the rest": 6}, "shares_of_the_highest_filled_state_percent": {"Se 4p": 65, "Ni 3d": 31, "Lu 5d": 1, "Lu 4f": 1, "the rest": 2}, "shares_of_the_lowest_empty_state_percent": {"Ni 3d": 58, "Se 4p": 31, "Lu 5d": 4, "the rest": 6}}, "structure": {"cell": {"a": 9.582, "b": 4.031, "c": 9.793, "beta": 112.38}, "sites": [["Cs", "2e", 0.2119, 0.25, 0.2433], ["Lu", "2e", 0.6688, 0.25, 0.1367], ["Ni", "2e", 0.0772, 0.25, 0.594], ["Se", "2e", 0.1259, 0.25, 0.8529], ["Se", "2e", 0.5214, 0.25, 0.8352], ["Se", "2e", 0.816, 0.25, 0.4528]], "relaxed_in": "r²SCAN+rVV10", "starting_structure": "a calculated one from the Open Quantum Materials Database"}, "ground_state": {"method": "r²SCAN+rVV10", "program": "our DFT code", "energy_above_hull_meV_per_atom": 53, "magnetic_order": "antiferromagnetic"}, "notes_on_the_results": {"notes": ["Part of Lu 5d lies far down, among the s bands, which pull its lower mark down to −12.3 eV, and can pull its centre too, which comes out at −3.68 eV, so neither is given as a value.", "The highest energy at which Cs 5p holds most of the states is −8.12 eV, and the next band begins 2.55 eV above that.", "The remaining notes are on the crystal's structure and ground state.", "In its magnetic order, a distortion strains the crystal by up to 0.7% and shifts atoms by up to 0.03 Å, which is averaged out in the structure that is given."]}, "run_times": {"this_property": ["Our DFT code, r²SCAN+rVV10 single point with density of states (24 atoms, 4×4×4 k-mesh, 294-point k-mesh for the density of states, spin-polarised): 8.3 min on 16 vCPUs (Intel Xeon)."]}}